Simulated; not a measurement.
{"formula": "CaAu6Al3", "space_group": "P1", "property": "orbital make-up of the electronic states", "method": {"name": "r²SCAN, with Löwdin's projections of the states", "program": "our DFT code", "known_error": "In our tests on 61 crystals, our DFT code and VASP agreed within 0.05 eV on a centre and 1 point on a share nine times in ten, but another choice of orbitals often changes a share by 10 to 60% of itself, and typically moves a centre by 0.1 eV, or by 0.3 for an early metal's d and 0.7 for a metal's p."}, "notes": ["Our DFT code projects the states on free atoms' orbitals, made orthogonal by Löwdin's method, and our own script averages over energy, so counts and shares are approximate.", "A shell's centre is the mean energy of the middle 80% of its filled states, over all its element's atoms, and its marks are the means around their 10% and 90% points. Its count includes its share of the bonds, so a formally empty shell has one too.", "Energies are from the Fermi level, and states are counted down to −12 eV, or −17 for Al 3p. A shell may have gaps between its marks, so its centre is a mean and needn't be a level. Weight in a distant band can pull a mark far out, and the centre too.", "Densities of states are of both spins, and are converged to about 5%, except beside narrow peaks and in dips. Those at the Fermi level are averaged over about 0.1 eV, so beside a steep edge they take in its tail.", "The rest of the states lies in shells that aren't named, such as most elements' outer s, or in no orbital, as between the atoms. Most metals' empty p shells aren't projected on, so their neighbours' counts and shares take in part of that weight.", "The empty d shell of Ca is projected on for the shares, and not for the counts.", "The d shell of Ca is wide enough to take in part of the neighbours' states, so its weight at the Fermi level can be too high.", "These states are calculated without spin–orbit coupling, which would split Au 5d."], "values": {"filled_shells": {"Au 5d": {"electrons_per_atom": 9.7, "centre_eV": -5.1, "lower_mark_eV": -6.6, "upper_mark_eV": -3.5}, "Al 3p": {"electrons_per_atom": 2.4, "centre_eV": -3.92, "lower_mark_eV": -7.6, "upper_mark_eV": -0.6}}, "states_at_the_fermi_level_per_eV_per_atom": 0.34, "mean_states_per_eV_per_atom_in_ranges_from_the_fermi_level": {"−1.5 to 0 eV": 0.31, "−0.3 to 0 eV": 0.34, "0 to 0.3 eV": 0.34, "0 to 1.5 eV": 0.32}, "shares_at_the_fermi_level_percent": {"Al 3p": 38, "Au 5d": 14, "Ca 3d": 9, "the rest": 38}, "states_at_the_fermi_level_per_eV_per_atom_of_its_element": {"Ca 3d": 0.32, "Au 5d": 0.08, "Al 3p": 0.43}}, "structure": {"cell": {"a": 6.136, "b": 6.138, "c": 6.107, "alpha": 106.02, "beta": 104.05, "gamma": 110.28}, "sites": [["Ca", "1a", 0, 0, 0], ["Au", "1a", 0.0323, 0.1431, 0.5341], ["Au", "1a", 0.4464, 0.6783, 0.6825], ["Au", "1a", 0.4842, 0.3488, 0.9517], ["Au", "1a", 0.5269, 0.0033, 0.1726], ["Au", "1a", 0.7646, 0.4338, 0.6397], ["Au", "1a", 0.975, 0.4988, 0.2759], ["Al", "1a", 0.1832, 0.5547, 0.9724], ["Al", "1a", 0.3527, 0.9738, 0.5126], ["Al", "1a", 0.6689, 0.7064, 0.379]], "relaxed_in": "r²SCAN", "starting_structure": "a calculated one from the Alexandria database"}, "ground_state": {"method": "r²SCAN", "program": "our DFT code", "energy_above_hull_meV_per_atom": 84, "magnetic_order": "none"}, "notes_on_the_results": {"notes": ["Within 1.5 eV of the Fermi level the density of states, per eV and atom and averaged over about 0.1 eV, is highest (0.35) at +0.65 eV. Within 1.5 eV of the Fermi level it is lowest (0.26) at −1.05 eV."]}, "run_times": {"this_property": ["Our DFT code, r²SCAN single point with density of states, 2 runs (10 atoms, 7×7×7 k-mesh, 1,872-point k-mesh for the density of states): 1.7 to 1.8 min each on 16 vCPUs (AMD EPYC).", "Of these, the runs added for the analysis of the shells (methods run: r²SCAN) used 29 vCPU-minutes.", "Of these, the runs added for the analysis of the Fermi level (methods run: r²SCAN) used 27 vCPU-minutes.", "A calculation may also rest on runs that weren't added for it."]}}